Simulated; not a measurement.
{"material": "PdSi", "structure_type": "MnP type", "space_group": "Pnma (62)", "method": "Plane-wave PAW DFT, on a perfect, fully ordered crystal. r²SCAN, PBEsol and RPBE each relaxed it at 0 K within its space group, and searched its primitive cell for a lower electronic or magnetic state. Each keeps its own lattice. The main method is r²SCAN, whose lattice and moments any further method takes, with no such search. Spin–orbit coupling is left out unless it's named. The linearised Boltzmann equation was solved with harmonic phonons and their couplings from density-functional perturbation theory. It leaves out thermal expansion, anharmonicity, defects, and scattering by other electrons or by spins. A mean resistivity is that of the mean conductivity. A mean free path is the Fermi surface's ρλ over the resistivity, unless it's weighted by the current.", "lab_check": "This method missed its lab check. At room temperature the main method differed from the measured phonon-limited resistivities of 10 compounds by a factor of 1.6 on average (7 too low). Studies of one compound can differ by 70%. It differed from 16 less certain values, most of which include defects' resistance, by a factor of 1.9 on average (15 too low).", "conventional_cell_by_method": {"r²SCAN": {"a_A": 5.5839, "b_A": 3.4474, "c_A": 6.1344}, "PBEsol": {"a_A": 5.5593, "b_A": 3.436, "c_A": 6.0857}, "RPBE": {"a_A": 5.6773, "b_A": 3.4586, "c_A": 6.2463}}, "primitive_cell_in_r²SCAN": {"vectors_A": [[5.5839, 0.0, 0.0], [0.0, 3.4474, 0.0], [0.0, 0.0, 6.1344]], "fractional_sites": [["Si", 0.1759, 0.25, 0.5721], ["Si", 0.8241, 0.75, 0.4279], ["Si", 0.6759, 0.25, 0.9279], ["Si", 0.3241, 0.75, 0.0721], ["Pd", 0.003, 0.25, 0.1911], ["Pd", 0.997, 0.75, 0.8089], ["Pd", 0.503, 0.25, 0.3089], ["Pd", 0.497, 0.75, 0.6911]]}, "by_method": {"r²SCAN": {"resistivity_uohm_cm": {"295 K": {"along a": 12.2, "along b": 17.1, "along c": 16.2, "mean": 14.9}, "373 K": {"along a": 15.8, "along b": 22.1, "along c": 21.0, "mean": 19.2}, "673 K": {"along a": 29.4, "along b": 40.6, "along c": 38.8, "mean": 35.6}}, "at_295_K": {"mean_free_path_nm": {"along a": 8.95, "along b": 8.92, "along c": 10.1}, "current_weighted_mean_free_path_nm": {"along a": 9.39, "along b": 9.4, "along c": 10.4}}, "on_the_0_K_Fermi_surface": {"electron_phonon_coupling": 0.368, "transport_coupling": {"along a": 0.423, "along b": 0.444, "along c": 0.362}, "log_mean_phonon_meV": 16.9, "squared_plasma_energy_eV2": {"along a": 37.4, "along b": 27.9, "along c": 24.4}}}, "PBEsol": {"resistivity_uohm_cm": {"295 K": {"along a": 11.9, "along b": 16.1, "along c": 15.4, "mean": 14.2}, "373 K": {"along a": 15.4, "along b": 20.8, "along c": 19.8, "mean": 18.3}, "673 K": {"along a": 28.6, "along b": 38.4, "along c": 36.8, "mean": 34.0}}, "at_295_K": {"mean_free_path_nm": {"along a": 9.38, "along b": 9.28, "along c": 10.6}, "current_weighted_mean_free_path_nm": {"along a": 9.82, "along b": 9.82, "along c": 10.9}}, "on_the_0_K_Fermi_surface": {"electron_phonon_coupling": 0.335, "transport_coupling": {"along a": 0.386, "along b": 0.41, "along c": 0.329}, "log_mean_phonon_meV": 16.8, "squared_plasma_energy_eV2": {"along a": 35.2, "along b": 27.3, "along c": 23.4}}}, "RPBE": {"resistivity_uohm_cm": {"295 K": {"along a": 13.8, "along b": 19.4, "along c": 18.9, "mean": 17.0}, "373 K": {"along a": 17.8, "along b": 25.0, "along c": 24.3, "mean": 21.9}, "673 K": {"along a": 33.0, "along b": 45.8, "along c": 44.8, "mean": 40.3}}, "at_295_K": {"mean_free_path_nm": {"along a": 8.16, "along b": 7.76, "along c": 9.03}, "current_weighted_mean_free_path_nm": {"along a": 8.54, "along b": 8.24, "along c": 9.39}}, "on_the_0_K_Fermi_surface": {"electron_phonon_coupling": 0.376, "transport_coupling": {"along a": 0.418, "along b": 0.465, "along c": 0.368}, "log_mean_phonon_meV": 15.3, "squared_plasma_energy_eV2": {"along a": 33.1, "along b": 25.7, "along c": 21.5}}}, "r²SCAN with spin–orbit coupling": {"resistivity_uohm_cm": {"295 K": {"along a": 12.3, "along b": 17.6, "along c": 16.4, "mean": 15.1}, "373 K": {"along a": 16.0, "along b": 22.7, "along c": 21.2, "mean": 19.5}, "673 K": {"along a": 29.7, "along b": 41.8, "along c": 39.3, "mean": 36.1}}, "at_295_K": {"mean_free_path_nm": {"along a": 8.85, "along b": 8.82, "along c": 10.0}, "current_weighted_mean_free_path_nm": {"along a": 9.29, "along b": 9.29, "along c": 10.3}}, "on_the_0_K_Fermi_surface": {"electron_phonon_coupling": 0.368, "transport_coupling": {"along a": 0.423, "along b": 0.445, "along c": 0.363}, "log_mean_phonon_meV": 16.9, "squared_plasma_energy_eV2": {"along a": 37.1, "along b": 27.2, "along c": 24.2}}}}, "mean_resistivity_at_295_K": {"range_across_methods_as_percent_of_their_mean": 18.0, "over_copper's_in_the_same_functional": {"r²SCAN": 8.96, "PBEsol": 8.75, "RPBE": 9.09, "r²SCAN with spin–orbit coupling": 9.1}}, "convergence_in_r²SCAN_at_295_K": {"meshes": {"electrons": [12, 16, 9], "phonons": [3, 4, 3], "scattering": [12, 16, 12]}, "compared_with": "only a scattering mesh of half the divisions", "largest_change_of_the_resistivity_along_an_axis_percent": -0.2}, "run_times": ["r²SCAN relaxation of the crystal, with a search for lower electronic states, in the DFT code (8 atoms): 118 s on 16 vCPUs (AMD EPYC).", "PBEsol relaxation of the crystal, with a search for lower electronic states, in the DFT code (8 atoms): 62 s on 32 vCPUs (AMD EPYC).", "RPBE relaxation of the crystal, with a search for lower electronic states, in the DFT code (8 atoms): 80 s on 32 vCPUs (AMD EPYC).", "r²SCAN phonons and phonon-limited resistivity, in the DFT code, 2 runs (8 atoms): 1,273 to 1,493 s each on 32 vCPUs (AMD EPYC).", "PBEsol phonons and phonon-limited resistivity, in the DFT code, 2 runs (8 atoms): 574 to 858 s each on 32 vCPUs (AMD EPYC).", "RPBE phonons and phonon-limited resistivity, in the DFT code, 2 runs (8 atoms): 806 to 1,052 s each on 32 vCPUs (AMD EPYC).", "r²SCAN with spin–orbit coupling phonons and phonon-limited resistivity, in the DFT code, 2 runs (8 atoms): 11,488 to 12,499 s each on 32 vCPUs (AMD EPYC)."]}